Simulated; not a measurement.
{"formula": "Ti3Mn2Co", "space_group": "P4/mmm", "property": "relaxed structure and formation energy", "method": {"name": "r²SCAN", "program": "dft", "known_error": "On magnetic metals in our tests, it missed measured formation enthalpies by 0.08 eV per atom and volumes by 2% on average. Its competing phases and elements may have used any of our builds. Put on one zero, their energies agreed within 0.13 meV per atom in nine of ten, but about one magnetic run in fifty ended in another state."}, "notes": ["A learned potential took the relaxation's first steps, and DFT finished it. No distortion of lower symmetry was looked for, except any that an order of spins or orbitals brings, so the crystal may be unstable against one.", "The hull is built from a list of measured and predicted phases of these elements, in the same method. Most of those were relaxed by a learned potential and then loosely by DFT, which in a few left the potential's cell as it was.", "In our tests the cohesive energies of 22 transition metals missed by 0.4 eV per atom on average, and a compound carries its elements' errors in proportion.", "The states at the Fermi level are averaged over about 0.1 eV.", "A label such as Ti1 counts that element's sites, in the structure's order.", "The formation energy is relative to ω-Ti (lower in r²SCAN than its usual form), antiferromagnetic δ-Mn (lower in r²SCAN than its usual form) and ferromagnetic fcc Co (lower in r²SCAN than its usual form).", "Our list of phases has no other structure of this formula, so none was compared.", "r²SCAN puts the magnetic metals Cr, Fe and Co too low in energy beside many of their compounds, so one that has been made can seem unstable, most of all where that element is among its competing phases. In our tests, the formation energies of CoSb, Co₂P, Zr₂Co, HfCo₂, FeGe, FeSi and Cr₃Si lay about 0.1 to 0.2 eV per atom above measured ones, but those of Pt's alloys with Cr or Fe (CrPt₃, FePt, FePt₃ and Fe₃Pt) lay about as far below.", "r²SCAN can give a metal moments that are too large, or that the real one lacks, and can choose the wrong order."], "caution": "Some of these results are doubtful; see the notes after them.", "values": {"formation_energy_eV_per_atom": -0.222, "energy_above_hull_meV_per_atom": 13, "cohesive_energy_eV_per_atom": 4.43, "band_gap_eV": 0.0, "states_at_fermi_level_per_eV_per_atom": 0.58, "unenhanced_sommerfeld_coefficient_mJ_per_K2_per_mol_of_atoms": 1.38, "density_g_per_cm3": 6.54, "volume_Å3_per_atom": 13.23, "magnetic_order": "ferrimagnetic", "kind_of_order_is_decided_in_this_method": false, "net_moment_μB_per_formula_unit": 0.61, "dimensions_of_bonding": 3, "is_polar": false, "nearest_neighbours_Å": {"Ti–Mn": 2.56, "Ti–Co": 2.59}, "neighbours": {"Ti1": "8 Mn at 2.59 Å and 6 Ti (2 at 2.96 and 4 at 2.98 Å)", "Ti2": "4 Mn at 2.56 Å, 4 Co at 2.59 Å and 6 Ti (1 at 2.96, 4 at 2.98 and 1 at 3.00 Å)", "Mn": "8 Ti (4 at 2.56 and 4 at 2.59 Å), 1 Co at 2.96 Å and 5 Mn (4 at 2.98 and 1 at 3.02 Å)", "Co": "8 Ti at 2.59 Å, 2 Mn at 2.96 Å and 4 Co at 2.98 Å"}, "lowest_mixture_of_other_formulas": [{"formula": "Ti2MnCo", "space_group": "P4/mmm", "share_of_atoms": 0.667, "formation_energy_eV_per_atom": -0.291, "structure_is_from": "OQMD"}, {"formula": "TiMn", "space_group": "Pm-3m", "share_of_atoms": 0.333, "formation_energy_eV_per_atom": -0.124, "structure_is_by_analogy": true}], "energy_above_that_mixture_meV_per_atom": 13}, "structure": {"cell": {"a": 2.981, "c": 8.93}, "sites": [["Ti", "1a", 0, 0, 0], ["Ti", "2g", 0, 0, 0.332], ["Mn", "2h", 0.5, 0.5, 0.1691], ["Co", "1d", 0.5, 0.5, 0.5]], "relaxed_in": "r²SCAN", "before_relaxation": {"source": "a calculated one from the Alexandria database", "space_group": "P4/mmm", "cell": {"a": 2.98, "c": 8.893}, "sites": [["Ti", "1a", 0, 0, 0], ["Ti", "2g", 0, 0, 0.3302], ["Mn", "2h", 0.5, 0.5, 0.1697], ["Co", "1d", 0.5, 0.5, 0.5]]}}, "notes_on_the_results": {"notes": ["The relaxed crystal is itself among the listed phases, one from Alexandria.", "The magnetic order is undecided, since the lowest states are too close to rank with confidence."]}, "run_times": {"relaxation_and_ground_state": ["The learned potential PET-OMat, first guess at the structure, which DFT may not use (6 atoms): 7 s on 4 vCPUs (AMD EPYC).", "r²SCAN single point, 3 runs (6 atoms, spin-polarised): from 17 s (128 k-points) to 31 s (588 k-points, light settings) on 4 vCPUs (AMD EPYC), summing to 76 s.", "r²SCAN relaxation, 3 runs (6 atoms, spin-polarised): from 9 s (486 k-points, 6 steps) to 16 s (1,152 k-points, 5 steps) on 16 vCPUs (AMD EPYC), summing to 40 s.", "r²SCAN relaxation, 2 runs (6 atoms): 11 s (486 k-points, 5 steps) and 32 s (392 k-points, spin-polarised, 9 steps) on 4 vCPUs (AMD EPYC).", "r²SCAN single point, 34 runs: from 8 s (6 atoms, 588 k-points, light settings) to 33 s (6 atoms, 588 k-points, spin-polarised, light settings) on 4 vCPUs (AMD EPYC), summing to 11 min.", "r²SCAN single point, 14 runs (12 atoms, spin-polarised, light settings): from 10 s (294 k-points) to 21 s (300 k-points) on 16 vCPUs (AMD EPYC), summing to 3.2 min.", "r²SCAN relaxation, 2 runs (12 atoms, 294 k-points, spin-polarised, 6 steps): 70 to 77 s each on 16 vCPUs (AMD EPYC).", "r²SCAN single point with band energies (6 atoms, 1,152 k-points, bands at 247 k-points, spin-polarised): 16 s on 16 vCPUs (AMD EPYC).", "Together these used 2.6 vCPU-hours."]}}